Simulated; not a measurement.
{"formula": "Tl2BiPuS4", "space_group": "P2/m", "property": "refractive index and optical absorption", "method": {"name": "r²SCAN+rVV10 by independent particles, moved to HSE06's gap, without excitons, local fields, phonons or spin–orbit coupling", "program": "dft", "known_error": "In our test on PbTe, whose gap spin–orbit coupling nearly closes, this method falsely made it a solar cell of 28% efficiency."}, "notes": ["Spin–orbit coupling, which is left out, splits a partly filled f shell, and may change the gap and this spectrum markedly.", "The onsets share the error of HSE06's gap. We have no test on such magnets, and in our tests on four magnetic dioxides of actinides HSE06 missed the measured gap by 0.3 eV on average.", "The remaining notes are on the crystal's structure and ground state.", "A partly filled 5f shell has several states in r²SCAN, and a calculation can end in one that is up to 0.1 eV per atom above the lowest, with another gap and another ranking of the magnetic orders.", "r²SCAN puts the filled 5f levels of plutonium too high and the empty ones too low, so the real gap may be much wider than r²SCAN's.", "The ground state's two gaps alone don't show whether spin–orbit coupling has inverted the bands.", "With spin–orbit coupling a gap in r²SCAN+rVV10 is usually too narrow, unless the bands are inverted, so it needn't be nearer the real one than the gap without.", "r²SCAN+rVV10 can choose the wrong magnetic order, or give one to a crystal that really has none."], "caution": "Some of these results are doubtful; see the notes after them.", "values": {"refractive_index_at_long_wavelengths": 2.94, "electronic_permittivity": 8.63, "refractive_index_at_589_nm": 3.3, "refractive_index_at_589_nm_by_polarisation": {"at 12° from c": 3.25, "at 30° from a": 3.32, "along b": 3.34}, "birefringence_at_long_wavelengths": 0.069, "birefringence_at_589_nm": 0.091, "abbe_number": null, "onset_of_direct_absorption_at_1_per_μm_eV": 1.94, "onset_above_band_gap_eV": 0.34, "onset_of_direct_absorption_at_10_per_μm_eV": 2.87, "direct_absorption_at_589_nm_per_μm": 1.1, "efficiency_of_an_ideal_solar_cell_0.5_μm_thick_by_direct_absorption_percent": 19.7}, "structure": {"cell": {"a": 7.095, "b": 4.12, "c": 7.73, "beta": 107.94}, "sites": [["Tl", "1a", 0, 0, 0], ["Tl", "1e", 0.5, 0.5, 0], ["Bi", "1f", 0, 0.5, 0.5], ["Pu", "1g", 0.5, 0, 0.5], ["S", "2m", 0.2399, 0, 0.7086], ["S", "2n", 0.2691, 0.5, 0.2948]], "relaxed_in": "r²SCAN+rVV10", "starting_structure": "a calculated one from the Alexandria database"}, "ground_state": {"method": "r²SCAN+rVV10", "program": "dft", "energy_above_hull_meV_per_atom": 0, "magnetic_order": "antiferromagnetic"}, "notes_on_the_results": {"notes": ["Spin–orbit coupling takes much of r²SCAN+rVV10's gap, so this spectrum, which lacks it, may be far from the real one.", "Every transition is moved up by 0.88 eV, which makes the least direct gap 1.60 eV, as in HSE06. That is also its band gap.", "The transition across r²SCAN+rVV10's least direct gap is forbidden or nearly so: its Kane energy 2|p|²/m is under 0.01 eV. The first transition at that point whose mean Kane energy is 1 eV or more lies 0.94 eV higher.", "Direct absorption that is under 1 per μm, but can still matter in a thick piece, begins at the least direct gap of 1.60 eV.", "Some polarisation reaches 1 per μm at 1.87 eV, and at 2.15 eV all of them do, a spread of 0.28 eV. The first polarisation lies along b and the last nearly perpendicular to the ab plane, 90° apart. In between, the strongest absorption falls back to 1.5 per μm, at 2.02 eV.", "Up to 9 eV, the mean ε₂, smoothed by 0.1 eV, has a peak of 16 at 4.1 eV.", "Light of 589 nm lies above the direct gap, so the index there is the real part of a complex one, which we haven't tested and which can change fast with the wavelength. The mean index rises by 0.3167 from 656 to 486 nm, for an Abbe number of 7.3, which doesn't count, since the crystal absorbs at or near those wavelengths.", "Sunlight (AM1.5G) offers 25.5 mA/cm² above the band gap of 1.60 eV, of which a film 500 nm thick on a mirror, with no reflection at its front, absorbs 16.6. With only the radiative loss of a perfect absorber with that gap, a film's efficiency would be 19.7%. That is as uncertain as the absorption near the edge.", "The shift exceeds the gap that it corrects, so the strength of the absorption near the edge is uncertain. Where that absorption is strong, the index is uncertain too, even at long wavelengths. In a magnet one shift for all transitions is crude, and those within an ion's own shell, which colour many such crystals, are missing. With Tl, Bi and Pu, spin–orbit coupling could lower the edge by anything from almost nothing to about 1.2 eV, and no value from this spectrum is corrected for that. If p, d or f levels of Tl, Bi and Pu form a band edge, spin–orbit coupling mixes them, which can brighten a weak or forbidden transition, though not one that parity forbids, and can shrink the spread between polarisations. r²SCAN+rVV10 misplaces the f levels of Pu, so the transitions from or to them are unreliable.", "The remaining notes are on the crystal's structure and ground state.", "The ground state's moments on plutonium are the spins alone, without the orbital moments that spin–orbit coupling brings. The real moments on plutonium, and their order, may be quite different, or they may vanish."]}, "run_times": {"this_property": ["HSE06 single point with band energies (16 atoms, 3×3×3 k-mesh, bands at 8 k-points, spin-polarised): 12 min on 16 vCPUs (Intel Xeon).", "HSE06 single point with band energies (16 atoms, 3×3×3 k-mesh, bands at 8 k-points, spin-polarised): 4.0 min on 32 vCPUs (AMD EPYC).", "PBEsol+U single point, 2 runs (16 atoms, 6 k-points, spin-polarised): 6 to 10 s each on 4 vCPUs (AMD EPYC).", "PBEsol+U search for the lowest filling of the orbitals (16 atoms, 6 k-points, spin-polarised, light settings): 30 s on 4 vCPUs (AMD EPYC).", "r²SCAN+rVV10 single point with independent-particle optics, 2 runs (16 atoms, 105 k-points, spin-polarised): 48 s (1 k-point for the optics, 49 empty bands) and 27 min (102 empty bands, k·p interpolation between the k-points) on 16 vCPUs (Intel Xeon).", "Together these used 13 vCPU-hours."]}}